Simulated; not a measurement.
{"material": "amorphous Si₆₄Y₃₀Ti₆ oxide", "family": "silicate, aluminate and oxynitride glasses", "design": {"Al": 0, "Mg": 0, "Sr": 0, "La": 0, "Y": 30, "Sc": 0, "Ta": 0, "Ti": 6, "nitrogen": 0}, "nominal_atomic_percent": {"Si": 22.46, "Y": 10.53, "Ti": 2.1, "O": 64.91}, "method": "A learned potential (a NEP fitted to r²SCAN) cooled 16 melts of about 399 atoms from 3876 K at 7 K/ps in LAMMPS. Anions were kept from pairing in the melts, and any percentage of N in the name is of the anions. The densities and neighbours are the potential's, at 300 K, over the 16 that stayed amorphous. The mean coordination counts the anions around a cation, which lie within 2.1 Å of Si, 2.55 Å of Ti and 3 Å of Y. The neighbours are counted in the same way. The rest are means over small cells, which the potential quenched faster. r²SCAN in the DFT code relaxed the atoms without spin, in a cell whose volume the potential had set, and HSE06 was run on the result. A gap lies between a cell's highest filled and lowest empty levels at Γ, so tail and defect states count. The formation energy is from the elements' crystals and O₂ and N₂ molecules, with no correction. The quench is many orders of magnitude faster than any real melt's, and the glass has no hydrogen or pores, so a deposited film may be denser or lighter. This composition may crystallise or unmix when it is really melted.", "check_against_measurements": {"summary": "This method's density was compared with 56 measurements on bulk silicate, aluminate and oxynitride glasses, of which 23 were new after the potential's last refit. It was 4% low on average and 11% low at worst, in the only glass with Ta, and a change between two glasses was off by 3.7% (root mean square). Only one glass had Ti, and every one with nitrogen also had Mg, Sr, Sc, Y or La. The number density is the same quantity over the known mean mass, so it has the same errors. No deposited film was compared, and nor was any gap, formation energy or coordination number.", "properties": {"density": {"bar": "met", "least_change_taken_as_resolved": "8%"}, "number density": {"bar": "met", "least_change_taken_as_resolved": "8%"}}}, "density_g_per_cm3": {"mean": 3.176, "standard_error": 0.012}, "atoms_per_nm3": {"mean": 70.706, "standard_error": 0.252}, "mean_coordination": {"mean": 4.798, "standard_error": 0.008}, "formation_energy_ev_per_atom": {"mean": -3.179, "standard_error": 0.008}, "r2scan_gap_ev": {"mean": 3.526, "standard_error": 0.167}, "hse06_gap_ev": {"mean": 4.872, "standard_error": 0.177}, "each_glass_density_g_per_cm3": [3.19, 3.151, 3.156, 3.167, 3.189, 3.086, 3.113, 3.223, 3.21, 3.212, 3.178, 3.195, 3.118, 3.177, 3.28, 3.177], "neighbours": {"Si": {"O": {"number": 4.001, "distance_angstrom": 1.631}}, "Ti": {"O": {"number": 4.821, "distance_angstrom": 1.922}}, "Y": {"O": {"number": 6.494, "distance_angstrom": 2.37}}}, "small_cells": {"asked": 6, "relaxed": 6, "with_hse06": 6, "whose_relaxation_ended_early": 0, "with_crystalline_order": 0}, "run_times": ["a learned potential's quench at 7 K/ps in LAMMPS, 4 melts to a run, 4 runs (399 to 402 atoms): 3,586 to 3,681 s each on 4 vCPUs (AMD EPYC).", "a learned potential's quench of 6 small cells in LAMMPS (80 atoms): 283 s on 4 vCPUs (AMD EPYC).", "r²SCAN relaxation, 6 runs (80 to 82 atoms): 28 to 58 s each on 16 vCPUs (AMD EPYC, Intel Xeon).", "r²SCAN single point, 6 runs (80 to 82 atoms): 9 to 13 s each on 16 vCPUs (AMD EPYC, Intel Xeon).", "HSE06 single point, 6 runs (80 to 82 atoms): 14 to 27 s each on 16 vCPUs (AMD EPYC, Intel Xeon)."]}